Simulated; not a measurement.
{"formula": "Sr2Pt4BiAs3", "space_group": "P-4m2", "property": "band gap", "method": {"name": "HSE06, without phonons or spin–orbit coupling, but for the values that name the coupling", "program": "dft", "known_error": "In our tests HSE06 closed several narrow gaps, of up to 0.3 eV, and an optical one of 0.75 eV. A zero can also be false where the real crystal has a lower symmetry."}, "structure": {"cell": {"a": 4.525, "c": 10.43}, "sites": [["Sr", "2g", 0, 0.5, 0.2356], ["Pt", "1a", 0, 0, 0], ["Pt", "1b", 0.5, 0.5, 0], ["Pt", "2g", 0, 0.5, 0.6467], ["Bi", "1c", 0.5, 0.5, 0.5], ["As", "1d", 0, 0, 0.5], ["As", "2g", 0, 0.5, 0.88]], "relaxed_in": "r²SCAN", "starting_structure": "a calculated one from the Alexandria database"}, "values": {"band_gap_eV": 0.0, "band_gap_with_spin_orbit_eV": 0.0}, "ground_state": {"method": "r²SCAN", "program": "dft", "energy_above_hull_meV_per_atom": 130, "band_gap_eV": 0.0, "band_gap_with_spin_orbit_eV": 0.0, "magnetic_order": "none"}, "notes_on_the_results": {"notes": ["When HSE06 is made self-consistent with spin–orbit coupling, there is still no gap."]}, "run_times": {"this_property": ["HSE06 single point with band energies (10 atoms, 72 k-points, bands at 5 k-points): 29 s on 16 vCPUs (AMD EPYC).", "r²SCAN+SOC single point with band energies (10 atoms, 128 k-points, with a search for the band edges over many further k-points): 37 s on 16 vCPUs (AMD EPYC).", "HSE06+SOC single point with band energies (10 atoms, 72 k-points, bands at 3 k-points): 2.4 min on 32 vCPUs (AMD EPYC).", "Together these used 95 vCPU-minutes."]}}